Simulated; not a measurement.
{"formula": "Ba2InSbSe5", "space_group": "Cmc2_1", "property": "point defect", "of": {"defect": "Sn on Sb's site"}, "method": {"name": "HSE06 supercell at one k-point, with the atoms held where r²SCAN+rVV10 left them after a search in PBEsol, and corrected for its size", "program": "VASP 6.6.1, with our DFT code for the band gap and the permittivities, and pydefect 0.10.1 for the correction"}, "notes": ["Charges from +1 to −1 were calculated, in a supercell of 54 atoms whose images lie 11.5 Å apart. There, at one mean-value k-point, away from Γ, VASP relaxed nine defect structures with PBEsol, and then, with r²SCAN+rVV10, the best at each charge that the defect held. A relaxation stops, often at its first step in the second functional, once it is predicted to gain under 4 meV more in the first or 8 meV in the second, and that gain is counted. One that runs out of steps may have up to 50 meV left. The size correction (after Kumagai and Oba) uses a static permittivity taken as 15 to over 200 by axis. In our DFT code's perturbation theory with r²SCAN a polar vibration is imaginary, at 38i cm⁻¹, so the crystal has no static permittivity of its own, and that vibration is taken as real and very soft.", "Only the nearest neighbours are listed, so longer bonds may be left out.", "The remaining notes are on the crystal's structure and ground state.", "Without spin–orbit coupling, a narrow gap in r²SCAN+rVV10 of a compound of Sb, Te, Hg or Tl can be too wide as well as too narrow."], "caution": "Some of these results are doubtful; see the notes after them.", "values": {"host_band_gap_eV": 1.48, "stable_charges": [1, -1], "transition_levels": [{"charges": "+1/-1", "above_valence_band_eV": 0.68, "below_conduction_band_eV": 0.8}]}, "structure": {"cell": {"a": 4.304, "b": 19.022, "c": 13.157}, "sites": [["Ba", "4a", 0, 0.1134, 0], ["Ba", "4a", 0, 0.1297, 0.3788], ["In", "4a", 0, 0.4393, 0.2418], ["Sb", "4a", 0, 0.218, 0.6658], ["Se", "4a", 0, 0.0439, 0.6306], ["Se", "4a", 0, 0.2836, 0.0252], ["Se", "4a", 0, 0.3104, 0.3213], ["Se", "4a", 0, 0.3545, 0.687], ["Se", "4a", 0, 0.4963, 0.9121]], "relaxed_in": "r²SCAN+rVV10", "starting_structure": "a measured one from the Crystallography Open Database"}, "ground_state": {"method": "r²SCAN+rVV10", "program": "our DFT code", "energy_above_hull_meV_per_atom": 0, "magnetic_order": "none"}, "notes_on_the_results": {"notes": ["By its imaginary polar vibration the perfect crystal would distort at 0 K, and these numbers are for the undistorted form.", "VASP then ran HSE06 on four of the defect's structures and on the perfect cell, with the atoms held. Those are the states that were stable in r²SCAN or might become so, and the hybrid hasn't tested any other charge. The valence-band top is the perfect cell's highest level, moved by r²SCAN's step from its k-point to the true top, and the gap of 1.5 eV is HSE06's by our DFT code. These values leave out spin–orbit coupling, which narrows the ground state's gap by 0.03 eV.", "As the Fermi level rises through the gap, the defect's charge goes from +1 to −1. (+1/−1) lies 0.68 eV above the valence-band top and 0.80 eV below the conduction-band bottom. It takes more than one electron at once (negative U), and there the charge 0 lies 0.15 eV higher.", "Counting from the valence-band top, the study from r²SCAN+rVV10's energies, in the same gap, has (+1/−1) at 0.60 eV.", "At a charge of −1, it has 5 Se at 2.72 to 3.08 Å, where Sb had 5 Se at 2.61 to 3.02 Å. At a charge of +1, it has 5 Se at 2.57 to 2.85 Å, where Sb had 5 Se at 2.61 to 3.02 Å."], "on_the_method": {"known_error": "Twenty donors' levels were 0.13 eV from measured ones on average, but the eight deeper than 0.1 eV were 0.3 off and the worst 1.2."}}, "run_times": {"this_property": ["Our DFT code, r²SCAN single point, 2 runs (18 atoms): 50 s (20 k-points) and 2.4 min (80 k-points) on 4 vCPUs (Intel Xeon).", "Our DFT code, r²SCAN single point with band energies, 2 runs (18 atoms, 20 k-points): 12 s (bands at 21 k-points) and 18 s (bands at 49 k-points) on 16 vCPUs (AMD EPYC).", "Our DFT code, r²SCAN single point with band energies (18 atoms, 20 k-points, bands at 17 k-points): 2.0 min on 4 vCPUs (Intel Xeon).", "Our DFT code, HSE06 single point with band energies (18 atoms, 40 k-points, bands at 2 k-points): 6.8 min on 32 vCPUs (AMD EPYC).", "Our DFT code, r²SCAN single point with band energies (18 atoms, 60 k-points, bands at 4 k-points): 43 s on 4 vCPUs (AMD EPYC).", "Our DFT code, r²SCAN DFPT Γ-point phonons, permittivity and Born charges with their ground state (18 atoms, 40 k-points, further k-points of its own for the field's response): 3.2 min on 16 vCPUs (AMD EPYC).", "Our DFT code, r²SCAN DFPT Γ-point phonons with their ground state (18 atoms, 120 k-points): 3.2 min on 16 vCPUs (AMD EPYC).", "pydefect, finite-size charge corrections, 17 runs: 2 to 4 s each on 4 vCPUs, summing to 52 s.", "Its runs, timed or not, include those on the perfect crystal, and the semilocal search for the defect's structures."]}}